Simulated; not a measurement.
{"material": "an amorphous solid of 34.0% N, 66.0% Si by atoms, at 3.3 g/cm³", "nominal_atomic_percent": {"N": 34.0, "Si": 66.0}, "how_its_cells_were_made": "Learned potentials (NEPs) cooled 6 melts of about 100 atoms (starting temperature 2800 to 3200 K) at 5 to 88 K/ps, at the stated density. Of several coolings of each, the amorphous one of lowest energy was annealed by the learned potential PET-MAD. The amorphous ones were 6 from NEP89. VASP, in r²SCAN+rVV10 without spin, then relaxed each glass's atoms at 0 K. Springs hindered gas molecules from forming while it was hot. The density is an input. So fast a quench leaves far more dangling bonds than a real film has, and the composition may really crystallise or unmix.", "cells": 6, "density": {"method": "It's an input.", "g_per_cm3": 3.3}, "pressure": {"method": "The static pressure at that density, in r²SCAN+rVV10 by our DFT code.", "known_error": "It was within 1.5 GPa of VASP's in 19 films. It depends on the quench, and isn't a prediction of a deposited film's stress.", "caution": "Some of these results are doubtful; see the notes after them.", "gpa": 15.2, "notes_on_the_results": {"caution": ["At this density the quenched network is strongly compressed, so the values below aren't those of a film that is free of stress."]}}, "thermal_conductivity": {"method": "Calculated by the harmonic theory of Allen and Feldman, in r²SCAN+rVV10 without spin, by our plane-wave PAW DFT code. That relaxed each cell's atoms again at its volume, to 0.003 eV/Å, and found its force constants by perturbation theory, at 500 eV and the k-point (¼, ¼, ¼). They were interpolated to 4×4×4 wavevectors. The long-ranged forces of the Born charges are left out in every cell, where the filled and empty levels at that k-point, which may be a defect's, lie within 0.5 eV, and the levels there are smeared by 0.05 eV. A mode's diffusivity sums its couplings to the others by the heat flux, and we gave that sum's delta function a Gaussian's standard deviation of 1.4 meV, which is four spacings of the lower half of the modes. The modes have Bose–Einstein statistics, and the structure is frozen at every temperature. Anharmonicity, the long free paths of sound waves, any electrons' heat and a film's interfaces are left out.", "known_error": "It failed its check, and can read far too low. For 17 films of silicon nitride, silicon and carbon at room temperature, it gave a median 0.7 of the measured value, and 0.4 to 1.0 for eight in ten. It told them apart no better than one constant does. Hydrogenated silicon came out at a third of the measured value, and a bulk diamond-like carbon at under a tenth. Three carbon films read 0.8 to 1.5 at room temperature, and 0.4 to 0.9 at 100 K.", "numerical_tests": "In tests on ten networks' cells, more k-points moved the value at 300 K by 1% or less, and the Born charges' forces by up to 3%. Twice the atoms raised silicon's by 11%. VASP's force constants, with our own sum, agreed within about 1% in one cell.", "cautions": ["Some of these results are doubtful; see the notes after them."], "at_300_k_w_per_m_k": 1.05, "its_standard_error_over_the_cells": 0.009, "by_cell_at_300_k_w_per_m_k": {"1": 1.05, "2": 1.02, "3": 1.02, "4": 1.07, "5": 1.06, "6": 1.06}, "thermal_diffusivity_at_300_k_mm2_per_s": 0.456, "by_temperature_w_per_m_k": {"100 K": 0.481, "150 K": 0.717, "200 K": 0.874, "250 K": 0.979, "300 K": 1.05, "400 K": 1.14, "500 K": 1.18, "600 K": 1.21}, "notes_on_the_results": {"cautions": ["In cells 3 and 6, halving or doubling the Gaussian changes the value at 100 K by 13%."]}}, "minimum_thermal_conductivity": {"method": "Cahill and Pohl's formula, for comparison, with the speeds of sound from Voigt's averages of VASP's r²SCAN+rVV10 elastic constants. For those a learned potential proposed how the ions follow a strain.", "known_error": "For 17 films, the value at 300 K was a median 0.75 of the measured one, and 0.55 to 1.5 for eight in ten. It told them apart no better than one constant does.", "longitudinal_and_transverse_speeds_km_per_s": [9.31, 5.01], "at_300_k_w_per_m_k": 1.5, "at_high_temperature_w_per_m_k": 2.1}, "thermodynamics": {"method": "Our harmonic sums over the same r²SCAN+rVV10 modes of our DFT code, at constant volume.", "known_error": "They weren't checked against measurements. They leave out anharmonicity, expansion, the glass transition and the configurational entropy.", "heat_capacity_j_per_g_k": {"100 K": 0.223, "150 K": 0.379, "200 K": 0.51, "250 K": 0.614, "300 K": 0.697, "400 K": 0.814, "500 K": 0.888, "600 K": 0.935}, "vibrational_entropy_at_300_k_j_per_k_and_mole_of_atoms": 14.2, "zero_point_energy_mev_per_atom": 90.3}, "vibrations": {"method": "Our sums over the same harmonic r²SCAN+rVV10 modes and Allen–Feldman diffusivities of our DFT code, with the cells pooled. A participation ratio is 1 where all atoms share a mode's energy equally.", "known_error": "They weren't checked against measurements. In four cells of various glasses, VASP's wavenumbers agreed within about 5 cm⁻¹ (root mean square). So small a cell describes the lowest band poorly, and overstates a localised mode's participation ratio.", "columns": ["per cent of the modes", "their mean diffusivity in mm²/s", "per cent of the conductivity at 300 K", "their mean participation ratio at Γ"], "by_wavenumber_per_cm": {"0 to 100": [2.7, 1.168, 10.6, 0.22], "100 to 200": [13.5, 0.619, 26.9, 0.38], "200 to 300": [14.2, 0.624, 26.5, 0.49], "300 to 400": [15.2, 0.471, 19.2, 0.47], "400 to 500": [14.4, 0.296, 10.0, 0.39], "500 to 600": [10.0, 0.194, 3.8, 0.29], "600 to 700": [7.0, 0.18, 2.0, 0.25], "700 to 800": [2.9, 0.032, 0.1, 0.08], "800 to 900": [7.1, 0.05, 0.3, 0.1], "900 to 1000": [8.1, 0.068, 0.4, 0.13], "1000 to 1100": [4.5, 0.056, 0.1, 0.09], "1100 to 1200": [0.3, 0.013, 0.0, 0.04]}}, "run_times": ["melt and quenches on learned NEPs in LAMMPS, and an anneal on PET-MAD-S 1.6, 6 runs (100 atoms): 2,366 to 2,662 s each on 4 vCPUs (Intel Xeon).", "r²SCAN+rVV10 relaxation, perturbation theory and Allen–Feldman sums in our DFT code, 6 runs (100 atoms): 419 to 550 s each on 16 vCPUs (AMD EPYC)."]}